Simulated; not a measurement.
{"material": "amorphous Zn₀.₇Hf₀.₃O₁.₃ on 4H-SiC", "family": "amorphous insulators on GaN and silicon carbide", "design": {"channel": "4H-SiC", "host": "Zn", "guest": "Hf", "share": 0.3, "nitrogen": 0}, "what": "one periodic stack of partly crystallised Zn₀.₇Hf₀.₃O₁.₃ and 4H-SiC(0001), with two interfaces", "formula": "Hf15Zn35C120H24O77Si120", "method": "Quenched from the melt with the learned potential PET-MAD, and partly relaxed in r²SCAN with the channel's inner planes held. The barriers use this stack's line-up, HSE06 edges for the channel, and dielectric-dependent PBE0 edges for the vibrating glass. The channel is two mirrored halves, whose backs are capped with hydrogen and face each other across a gap.", "check_against_measurements": {"summary": "Barriers for holes were compared with 18 photoemission values from three groups, mostly of simple oxides on GaN. A change of insulator within one group's values was 0.63 eV off, against 1.03 eV for predicting no change, but among the metal oxides alone it was hardly better than predicting no change. Barriers for electrons failed the same check (1.6 eV off, no better than no change), and oxynitrides, the interface's own dipole and the other properties are unchecked.", "properties": {"barrier for holes": {"bar": "missed, with an error in a change of 0.63 eV, where 0.5 was allowed and predicting no change gives 1.03", "least_change_taken_as_resolved": "0.65 eV"}}, "failed": {"barrier for electrons": "an error in a change of 1.63 eV, against a bar of 0.50 and 1.60 for predicting no change"}}, "known_limit": "Against 12 measured cases on GaN and SiC, ten of this method's conduction edges were within about 0.8 eV, as often high as low. MgO's was about 3 eV too low, and that of an oxide of Al and Ti 1.5 eV too high. So a change in the barrier for electrons between insulators was no better than predicting none.", "caveats": ["By our own rule, a cell is partly crystallised if its cations' strongest Bragg peak is over half a perfect crystal's. Glassy ones have 0.15 to 0.4 of it, and some lie between.", "The hybrid's gaps of these glasses can miss those of real films by about 2 eV either way. Silica's is 9.9 eV against a measured 8.9 (Afanas'ev and Stesmans, 2000), and MgO's barriers on GaN are 2.3 eV for holes and 0.1 for electrons, against a measured 1.2 and 2.8 (Supardan and colleagues, 2019)."], "quench_ps": 14.7, "partly_crystallised": true, "strongest_bragg_peak_of_the_cations": 0.525, "barriers_ev": {"electrons": -0.693, "holes": 1.831}, "r2scan_gap_at_one_k_point_ev": 1.966, "largest_force_left_ev_angstrom": 0.267, "structure_from_learned_potential": {"lattice_angstrom": [[9.228, 5.328, 0.0], [-9.228, 5.328, 0.0], [0.0, 0.0, 46.086]], "sites_fractional": [["Si", 0.9969, 0.5017, 0.5949], ["Si", 0.1661, 0.8375, 0.5953], ["Si", 0.999, 0.0023, 0.5943], ["Si", 0.1659, 0.3363, 0.5943], ["Si", 0.332, 0.6707, 0.5956], ["Si", 0.3309, 0.1699, 0.5943], ["Si", 0.4985, 0.5046, 0.5954], ["Si", 0.6645, 0.8345, 0.5948], ["Si", 0.4987, 0.0034, 0.5947], ["Si", 0.6681, 0.3371, 0.5947], ["Si", 0.8335, 0.6688, 0.5947], ["Si", 0.8325, 0.1703, 0.5944], ["C", 0.1653, 0.6693, 0.5821], ["C", 0.3326, 0.0036, 0.5811], ["C", 0.1656, 0.1697, 0.5806], ["C", 0.3325, 0.504, 0.5813], ["C", 0.4983, 0.8356, 0.5813], ["C", 0.4997, 0.3371, 0.582], ["C", 0.6652, 0.6686, 0.5814], ["C", 0.8315, 0.0018, 0.5816], ["C", 0.6659, 0.1691, 0.5809], ["C", 0.8327, 0.5016, 0.5806], ["C", 0.0003, 0.8365, 0.5809], ["C", 0.9994, 0.3358, 0.581], ["Si", 0.1664, 0.6671, 0.5405], ["Si", 0.3331, 0.0006, 0.5401], ["Si", 0.1665, 0.1671, 0.5399], ["Si", 0.3333, 0.5009, 0.5402], ["Si", 0.4995, 0.8335, 0.5402], ["Si", 0.5001, 0.3342, 0.5404], ["Si", 0.6662, 0.6668, 0.5403], ["Si", 0.8328, 0.0001, 0.5402], ["Si", 0.6665, 0.167, 0.5401], ["Si", 0.8333, 0.5001, 0.54], ["Si", 0.0002, 0.8339, 0.5401], ["Si", 0.9998, 0.3337, 0.5401], ["C", 0.1667, 0.5, 0.5265], ["C", 0.3333, 0.8333, 0.5265], ["C", 0.1667, 1.0, 0.5265], ["C", 0.3333, 0.3333, 0.5265], ["C", 0.5, 0.6667, 0.5265], ["C", 0.5, 0.1667, 0.5265], ["C", 0.6667, 0.5, 0.5265], ["C", 0.8333, 0.8333, 0.5265], ["C", 0.6667, 1.0, 0.5265], ["C", 0.8333, 0.3333, 0.5265], ["C", 0.0, 0.6667, 0.5265], ["C", 0.0, 0.1667, 0.5265], ["Si", 0.1667, 0.5, 0.4854], ["Si", 0.3333, 0.8333, 0.4854], ["Si", 0.1667, 1.0, 0.4854], ["Si", 0.3333, 0.3333, 0.4854], ["Si", 0.5, 0.6667, 0.4854], ["Si", 0.5, 0.1667, 0.4854], ["Si", 0.6667, 0.5, 0.4854], ["Si", 0.8333, 0.8333, 0.4854], ["Si", 0.6667, 1.0, 0.4854], ["Si", 0.8333, 0.3333, 0.4854], ["Si", 0.0, 0.6667, 0.4854], ["Si", 0.0, 0.1667, 0.4854], ["C", 0.1667, 0.6667, 0.4717], ["C", 0.3333, 0.0, 0.4717], ["C", 0.1667, 0.1667, 0.4717], ["C", 0.3333, 0.5, 0.4717], ["C", 0.5, 0.8333, 0.4717], ["C", 0.5, 0.3333, 0.4717], ["C", 0.6667, 0.6667, 0.4717], ["C", 0.8333, 0.0, 0.4717], ["C", 0.6667, 0.1667, 0.4717], ["C", 0.8333, 0.5, 0.4717], ["C", 0.0, 0.8333, 0.4717], ["C", 0.0, 0.3333, 0.4717], ["Si", 0.1667, 0.6667, 0.4307], ["Si", 0.3333, 0.0, 0.4307], ["Si", 0.1667, 0.1667, 0.4307], ["Si", 0.3333, 0.5, 0.4307], ["Si", 0.5, 0.8333, 0.4307], ["Si", 0.5, 0.3333, 0.4307], ["Si", 0.6667, 0.6667, 0.4307], ["Si", 0.8333, 0.0, 0.4307], ["Si", 0.6667, 0.1667, 0.4307], ["Si", 0.8333, 0.5, 0.4307], ["Si", 0.0, 0.8333, 0.4307], ["Si", 0.0, 0.3333, 0.4307], ["C", 1.0, 0.5, 0.4172], ["C", 0.1667, 0.8333, 0.4172], ["C", 0.0, 0.0, 0.4172], ["C", 0.1667, 0.3333, 0.4172], ["C", 0.3333, 0.6667, 0.4172], ["C", 0.3333, 0.1667, 0.4172], ["C", 0.5, 0.5, 0.4172], ["C", 0.6667, 0.8333, 0.4172], ["C", 0.5, 1.0, 0.4172], ["C", 0.6667, 0.3333, 0.4172], ["C", 0.8333, 0.6667, 0.4172], ["C", 0.8333, 0.1667, 0.4172], ["Si", 1.0, 0.5, 0.3761], ["Si", 0.1667, 0.8333, 0.3761], ["Si", 0.0, 0.0, 0.3761], ["Si", 0.1667, 0.3333, 0.3761], ["Si", 0.3333, 0.6667, 0.3761], ["Si", 0.3333, 0.1667, 0.3761], ["Si", 0.5, 0.5, 0.3761], ["Si", 0.6667, 0.8333, 0.3761], ["Si", 0.5, 1.0, 0.3761], ["Si", 0.6667, 0.3333, 0.3761], ["Si", 0.8333, 0.6667, 0.3761], ["Si", 0.8333, 0.1667, 0.3761], ["C", 0.1667, 0.6667, 0.3624], ["C", 0.3333, 0.0, 0.3624], ["C", 0.1667, 0.1667, 0.3624], ["C", 0.3333, 0.5, 0.3624], ["C", 0.5, 0.8333, 0.3624], ["C", 0.5, 0.3333, 0.3624], ["C", 0.6667, 0.6667, 0.3624], ["C", 0.8333, 0.0, 0.3624], ["C", 0.6667, 0.1667, 0.3624], ["C", 0.8333, 0.5, 0.3624], ["C", 0.0, 0.8333, 0.3624], ["C", 0.0, 0.3333, 0.3624], ["H", 0.1667, 0.6667, 0.3392], ["H", 0.3333, 0.0, 0.3392], ["H", 0.1667, 0.1667, 0.3392], ["H", 0.3333, 0.5, 0.3392], ["H", 0.5, 0.8333, 0.3392], ["H", 0.5, 0.3333, 0.3392], ["H", 0.6667, 0.6667, 0.3392], ["H", 0.8333, 0.0, 0.3392], ["H", 0.6667, 0.1667, 0.3392], ["H", 0.8333, 0.5, 0.3392], ["H", 0.0, 0.8333, 0.3392], ["H", 0.0, 0.3333, 0.3392], ["Si", 0.0008, 0.5033, 0.0007], ["Si", 0.1691, 0.8367, 0.0011], ["Si", 0.0007, 0.0025, 1.0], ["Si", 0.1709, 0.3361, 0.0003], ["Si", 0.3312, 0.6651, 0.9993], ["Si", 0.3361, 0.1691, 0.0004], ["Si", 0.5062, 0.5055, 0.9983], ["Si", 0.6709, 0.8398, 0.9997], ["Si", 0.5009, 0.9986, 0.9988], ["Si", 0.6664, 0.3351, 0.9981], ["Si", 0.8376, 0.6703, 0.9987], ["Si", 0.8388, 0.1732, 1.0], ["C", 0.167, 0.6686, 0.0138], ["C", 0.3372, 0.0028, 0.0137], ["C", 0.1678, 0.168, 0.0133], ["C", 0.3371, 0.5013, 0.0132], ["C", 0.501, 0.8333, 0.013], ["C", 0.5019, 0.3369, 0.0131], ["C", 0.6713, 0.6717, 0.0122], ["C", 0.8361, 0.0047, 0.0137], ["C", 0.6679, 0.1678, 0.0122], ["C", 0.8334, 0.5023, 0.0131], ["C", 0.001, 0.8361, 0.0136], ["C", 0.0046, 0.3378, 0.0138], ["Si", 0.1667, 0.6669, 0.0547], ["Si", 0.3345, 0.0007, 0.0546], ["Si", 0.1668, 0.1669, 0.0546], ["Si", 0.3343, 0.5001, 0.0543], ["Si", 0.5002, 0.8333, 0.0542], ["Si", 0.5005, 0.3342, 0.0542], ["Si", 0.6673, 0.6673, 0.054], ["Si", 0.8336, 0.0007, 0.0546], ["Si", 0.6666, 0.1668, 0.0539], ["Si", 0.833, 0.5005, 0.0542], ["Si", 0.9997, 0.8335, 0.0546], ["Si", 0.0008, 0.3341, 0.0547], ["C", 0.1667, 0.5, 0.0682], ["C", 0.3333, 0.8333, 0.0682], ["C", 0.1667, 1.0, 0.0682], ["C", 0.3333, 0.3333, 0.0682], ["C", 0.5, 0.6667, 0.0682], ["C", 0.5, 0.1667, 0.0682], ["C", 0.6667, 0.5, 0.0682], ["C", 0.8333, 0.8333, 0.0682], ["C", 0.6667, 1.0, 0.0682], ["C", 0.8333, 0.3333, 0.0682], ["C", 0.0, 0.6667, 0.0682], ["C", 0.0, 0.1667, 0.0682], ["Si", 0.1667, 0.5, 0.1093], ["Si", 0.3333, 0.8333, 0.1093], ["Si", 0.1667, 1.0, 0.1093], ["Si", 0.3333, 0.3333, 0.1093], ["Si", 0.5, 0.6667, 0.1093], ["Si", 0.5, 0.1667, 0.1093], ["Si", 0.6667, 0.5, 0.1093], ["Si", 0.8333, 0.8333, 0.1093], ["Si", 0.6667, 1.0, 0.1093], ["Si", 0.8333, 0.3333, 0.1093], ["Si", 0.0, 0.6667, 0.1093], ["Si", 0.0, 0.1667, 0.1093], ["C", 0.1667, 0.6667, 0.123], ["C", 0.3333, 0.0, 0.123], ["C", 0.1667, 0.1667, 0.123], ["C", 0.3333, 0.5, 0.123], ["C", 0.5, 0.8333, 0.123], ["C", 0.5, 0.3333, 0.123], ["C", 0.6667, 0.6667, 0.123], ["C", 0.8333, 0.0, 0.123], ["C", 0.6667, 0.1667, 0.123], ["C", 0.8333, 0.5, 0.123], ["C", 0.0, 0.8333, 0.123], ["C", 0.0, 0.3333, 0.123], ["Si", 0.1667, 0.6667, 0.1639], ["Si", 0.3333, 0.0, 0.1639], ["Si", 0.1667, 0.1667, 0.1639], ["Si", 0.3333, 0.5, 0.1639], ["Si", 0.5, 0.8333, 0.1639], ["Si", 0.5, 0.3333, 0.1639], ["Si", 0.6667, 0.6667, 0.1639], ["Si", 0.8333, 0.0, 0.1639], ["Si", 0.6667, 0.1667, 0.1639], ["Si", 0.8333, 0.5, 0.1639], ["Si", 0.0, 0.8333, 0.1639], ["Si", 0.0, 0.3333, 0.1639], ["C", 1.0, 0.5, 0.1774], ["C", 0.1667, 0.8333, 0.1774], ["C", 0.0, 0.0, 0.1774], ["C", 0.1667, 0.3333, 0.1774], ["C", 0.3333, 0.6667, 0.1774], ["C", 0.3333, 0.1667, 0.1774], ["C", 0.5, 0.5, 0.1774], ["C", 0.6667, 0.8333, 0.1774], ["C", 0.5, 1.0, 0.1774], ["C", 0.6667, 0.3333, 0.1774], ["C", 0.8333, 0.6667, 0.1774], ["C", 0.8333, 0.1667, 0.1774], ["Si", 1.0, 0.5, 0.2185], ["Si", 0.1667, 0.8333, 0.2185], ["Si", 0.0, 0.0, 0.2185], ["Si", 0.1667, 0.3333, 0.2185], ["Si", 0.3333, 0.6667, 0.2185], ["Si", 0.3333, 0.1667, 0.2185], ["Si", 0.5, 0.5, 0.2185], ["Si", 0.6667, 0.8333, 0.2185], ["Si", 0.5, 1.0, 0.2185], ["Si", 0.6667, 0.3333, 0.2185], ["Si", 0.8333, 0.6667, 0.2185], ["Si", 0.8333, 0.1667, 0.2185], ["C", 0.1667, 0.6667, 0.2322], ["C", 0.3333, 0.0, 0.2322], ["C", 0.1667, 0.1667, 0.2322], ["C", 0.3333, 0.5, 0.2322], ["C", 0.5, 0.8333, 0.2322], ["C", 0.5, 0.3333, 0.2322], ["C", 0.6667, 0.6667, 0.2322], ["C", 0.8333, 0.0, 0.2322], ["C", 0.6667, 0.1667, 0.2322], ["C", 0.8333, 0.5, 0.2322], ["C", 0.0, 0.8333, 0.2322], ["C", 0.0, 0.3333, 0.2322], ["H", 0.1667, 0.6667, 0.2554], ["H", 0.3333, 0.0, 0.2554], ["H", 0.1667, 0.1667, 0.2554], ["H", 0.3333, 0.5, 0.2554], ["H", 0.5, 0.8333, 0.2554], ["H", 0.5, 0.3333, 0.2554], ["H", 0.6667, 0.6667, 0.2554], ["H", 0.8333, 0.0, 0.2554], ["H", 0.6667, 0.1667, 0.2554], ["H", 0.8333, 0.5, 0.2554], ["H", 0.0, 0.8333, 0.2554], ["H", 0.0, 0.3333, 0.2554], ["O", 0.1747, 0.8524, 0.6308], ["O", 0.3318, 0.6727, 0.6318], ["O", 0.1693, 0.7389, 0.8037], ["O", 0.215, 0.9783, 0.9132], ["O", 0.1587, 0.6819, 0.6901], ["Zn", 0.8254, 0.4889, 0.9434], ["Zn", 0.2891, 0.3611, 0.7439], ["Zn", 0.8233, 0.8516, 0.7677], ["O", 0.4793, 0.3172, 0.6813], ["O", 0.4991, 0.0068, 0.6302], ["O", 0.0643, 0.5638, 0.8569], ["O", 0.444, 0.7032, 0.8565], ["Hf", 0.355, 0.5271, 0.888], ["Zn", 0.608, 0.5807, 0.9242], ["O", 0.1465, 0.8869, 0.7385], ["Zn", 0.3053, 0.3986, 0.8112], ["O", 0.9826, 0.554, 0.7435], ["Hf", 0.1377, 0.0427, 0.7658], ["O", 0.8297, 0.7307, 0.7336], ["O", 0.8412, 0.5176, 0.6897], ["O", 0.1744, 0.3364, 0.9638], ["O", 0.319, 0.8675, 0.8515], ["O", 0.8409, 0.6686, 0.6287], ["Zn", 0.1122, 0.5833, 0.7752], ["O", 0.4614, 0.5482, 0.7426], ["O", 0.6294, 0.3916, 0.7422], ["O", 0.4103, 0.4003, 0.9067], ["O", 0.3328, 0.1667, 0.9647], ["O", 0.7249, 0.6055, 0.8891], ["O", 0.0117, 0.413, 0.8019], ["Zn", 0.3493, 0.33, 0.9449], ["Zn", 0.8181, 0.3703, 0.8151], ["Zn", 0.5008, 0.1704, 0.6538], ["Hf", 0.4719, 0.706, 0.766], ["O", 0.3262, 0.0635, 0.788], ["Hf", 0.8293, 0.3645, 0.6623], ["Zn", 0.6684, 0.0127, 0.6526], ["O", 0.3296, 0.2048, 0.7418], ["Hf", 0.8951, 0.575, 0.8783], ["O", 0.5075, 0.069, 0.7393], ["O", 0.8937, 0.9013, 0.9125], ["Zn", 0.983, 0.1641, 0.6561], ["O", 0.9954, 0.4959, 0.9646], ["Hf", 0.834, 0.0226, 0.9357], ["Zn", 0.3563, 0.9421, 0.8123], ["O", 0.3232, 0.0135, 0.6798], ["Zn", 0.7881, 0.2117, 0.893], ["O", 0.653, 0.2312, 0.7919], ["Hf", 0.2501, 0.6611, 0.8353], ["O", 0.49, 0.9821, 0.9628], ["O", 0.6507, 0.719, 0.7929], ["Zn", 0.8573, 0.896, 0.7081], ["Zn", 0.0123, 0.2664, 0.776], ["O", 0.1686, 0.3381, 0.6301], ["Zn", 0.5838, 0.7945, 0.8243], ["O", 0.1557, 0.1678, 0.677], ["Zn", 0.1924, 0.8914, 0.877], ["Zn", 0.8007, 0.3839, 0.7343], ["O", 0.8308, 0.2432, 0.8505], ["Zn", 0.4856, 0.8001, 0.9457], ["O", 0.2977, 0.7033, 0.7474], ["O", 0.4859, 0.3954, 0.802], ["O", 0.325, 0.1742, 0.6303], ["O", 0.6738, 0.335, 0.6303], ["Hf", 0.5092, 0.6885, 0.6615], ["O", 0.486, 0.5084, 0.6314], ["O", 0.6533, 0.8313, 0.6306], ["Zn", 0.3182, 0.8347, 0.6649], ["Hf", 0.3333, 0.3409, 0.6606], ["O", 0.9897, 0.9958, 0.9639], ["Hf", 0.4941, 0.2598, 0.7738], ["O", 0.6658, 0.1799, 0.6795], ["O", 0.5049, 0.8546, 0.6807], ["O", 0.9933, 0.343, 0.679], ["O", 0.1207, 0.3737, 0.7367], ["Zn", 0.0351, 0.3677, 0.8474], ["Zn", 0.8198, 0.0749, 0.8335], ["O", 0.3249, 0.5122, 0.6789], ["O", 0.5134, 0.7005, 0.9119], ["Zn", 0.9999, 0.7537, 0.8176], ["O", 0.8327, 0.1754, 0.6304], ["Zn", 0.1853, 0.5504, 0.7151], ["O", 0.8512, 0.4046, 0.906], ["O", 0.8064, 0.207, 0.739], ["O", 0.1896, 0.5069, 0.9083], ["O", 0.0015, 0.6864, 0.9122], ["O", 0.5116, 0.509, 0.9626], ["Zn", 0.6344, 0.5612, 0.7242], ["Hf", 0.0516, 0.3824, 0.9374], ["Zn", 0.433, 0.1681, 0.7104], ["O", 0.0063, 0.0112, 0.6297], ["O", 0.5125, 0.9001, 0.7974], ["O", 0.9636, 0.2078, 0.9121], ["O", 0.1806, 0.2431, 0.7846], ["Hf", 0.0069, 0.7087, 0.7156], ["O", 0.9903, 0.4916, 0.6305], ["Hf", 0.0267, 0.8501, 0.9365], ["O", 0.3199, 0.6567, 0.9646], ["Zn", 0.641, 0.0229, 0.7088], ["Zn", 0.3265, 0.895, 0.7438], ["O", 0.6448, 0.6633, 0.6867], ["Zn", 0.1554, 0.5055, 0.6543], ["Zn", 0.7913, 0.6473, 0.6666], ["O", 0.9989, 0.7953, 0.8589], ["O", 0.852, 0.6765, 0.9624], ["O", 0.6762, 0.0177, 0.9086], ["Zn", 0.836, 0.8132, 0.8749], ["O", 0.3354, 0.596, 0.8002], ["O", 0.7399, 0.8966, 0.8529], ["Zn", 0.9649, 0.2039, 0.7151], ["O", 0.8241, 0.0337, 0.6874], ["O", 0.9909, 0.8907, 0.7921], ["Hf", 0.6694, 0.068, 0.7704], ["O", 0.6795, 0.8604, 0.9637], ["Zn", 0.6685, 0.5644, 0.8102], ["Hf", 0.1403, 0.9834, 0.6591], ["O", 0.9797, 0.8336, 0.683], ["O", 0.6358, 0.8899, 0.7458], ["O", 0.8386, 0.0877, 0.7929], ["O", 0.1692, 0.8488, 0.9658], ["O", 0.6657, 0.3399, 0.9632], ["O", 0.2363, 0.4326, 0.849], ["O", 0.98, 0.0423, 0.7406], ["Zn", 0.3515, 0.0165, 0.944], ["O", 0.8181, 0.5466, 0.8278], ["Zn", 0.5843, 0.8586, 0.8832], ["O", 0.8629, 0.1859, 0.9644]]}, "structure_after_r2scan": {"lattice_angstrom": [[9.228, 5.328, 0.0], [-9.228, 5.328, 0.0], [0.0, 0.0, 46.086]], "sites_fractional": [["Si", 0.9969, 0.4997, 0.5944], ["Si", 0.166, 0.8354, 0.5954], ["Si", 0.9999, 0.9996, 0.5949], ["Si", 0.166, 0.3328, 0.5944], ["Si", 0.332, 0.6684, 0.5952], ["Si", 0.3324, 0.1681, 0.5946], ["Si", 0.4986, 0.5016, 0.5955], ["Si", 0.6642, 0.8312, 0.5948], ["Si", 0.499, 0.0003, 0.5946], ["Si", 0.6677, 0.3347, 0.5947], ["Si", 0.8342, 0.6678, 0.5943], ["Si", 0.8334, 0.168, 0.5947], ["C", 0.1654, 0.6677, 0.582], ["C", 0.3331, 0.0016, 0.5814], ["C", 0.1661, 0.1669, 0.581], ["C", 0.3324, 0.5015, 0.5816], ["C", 0.4986, 0.8334, 0.5813], ["C", 0.4999, 0.3351, 0.582], ["C", 0.665, 0.6661, 0.5814], ["C", 0.8322, 0.9996, 0.5821], ["C", 0.6665, 0.167, 0.5812], ["C", 0.8323, 0.4999, 0.5807], ["C", 0.001, 0.835, 0.5809], ["C", 0.9998, 0.3336, 0.5812], ["Si", 0.1664, 0.6669, 0.5404], ["Si", 0.3331, 0.0003, 0.5402], ["Si", 0.1666, 0.1665, 0.5401], ["Si", 0.3333, 0.5004, 0.5403], ["Si", 0.4995, 0.8331, 0.5402], ["Si", 0.5001, 0.3339, 0.5404], ["Si", 0.666, 0.6663, 0.5403], ["Si", 0.833, 0.9997, 0.5404], ["Si", 0.6668, 0.1667, 0.5402], ["Si", 0.8331, 0.4997, 0.54], ["Si", 0.0006, 0.8338, 0.5401], ["Si", 0.9998, 0.3332, 0.5401], ["C", 0.1667, 0.5, 0.5265], ["C", 0.3333, 0.8333, 0.5265], ["C", 0.1667, 1.0, 0.5265], ["C", 0.3333, 0.3333, 0.5265], ["C", 0.5, 0.6667, 0.5265], ["C", 0.5, 0.1667, 0.5265], ["C", 0.6667, 0.5, 0.5265], ["C", 0.8333, 0.8333, 0.5265], ["C", 0.6667, 1.0, 0.5265], ["C", 0.8333, 0.3333, 0.5265], ["C", 0.0, 0.6667, 0.5265], ["C", 0.0, 0.1667, 0.5265], ["Si", 0.1667, 0.5, 0.4854], ["Si", 0.3333, 0.8333, 0.4854], ["Si", 0.1667, 1.0, 0.4854], ["Si", 0.3333, 0.3333, 0.4854], ["Si", 0.5, 0.6667, 0.4854], ["Si", 0.5, 0.1667, 0.4854], ["Si", 0.6667, 0.5, 0.4854], ["Si", 0.8333, 0.8333, 0.4854], ["Si", 0.6667, 1.0, 0.4854], ["Si", 0.8333, 0.3333, 0.4854], ["Si", 0.0, 0.6667, 0.4854], ["Si", 0.0, 0.1667, 0.4854], ["C", 0.1667, 0.6667, 0.4717], ["C", 0.3333, 0.0, 0.4717], ["C", 0.1667, 0.1667, 0.4717], ["C", 0.3333, 0.5, 0.4717], ["C", 0.5, 0.8333, 0.4717], ["C", 0.5, 0.3333, 0.4717], ["C", 0.6667, 0.6667, 0.4717], ["C", 0.8333, 0.0, 0.4717], ["C", 0.6667, 0.1667, 0.4717], ["C", 0.8333, 0.5, 0.4717], ["C", 0.0, 0.8333, 0.4717], ["C", 0.0, 0.3333, 0.4717], ["Si", 0.1667, 0.6667, 0.4307], ["Si", 0.3333, 0.0, 0.4307], ["Si", 0.1667, 0.1667, 0.4307], ["Si", 0.3333, 0.5, 0.4307], ["Si", 0.5, 0.8333, 0.4307], ["Si", 0.5, 0.3333, 0.4307], ["Si", 0.6667, 0.6667, 0.4307], ["Si", 0.8333, 0.0, 0.4307], ["Si", 0.6667, 0.1667, 0.4307], ["Si", 0.8333, 0.5, 0.4307], ["Si", 0.0, 0.8333, 0.4307], ["Si", 0.0, 0.3333, 0.4307], ["C", 1.0, 0.5, 0.4172], ["C", 0.1667, 0.8333, 0.4172], ["C", 0.0, 0.0, 0.4172], ["C", 0.1667, 0.3333, 0.4172], ["C", 0.3333, 0.6667, 0.4172], ["C", 0.3333, 0.1667, 0.4172], ["C", 0.5, 0.5, 0.4172], ["C", 0.6667, 0.8333, 0.4172], ["C", 0.5, 1.0, 0.4172], ["C", 0.6667, 0.3333, 0.4172], ["C", 0.8333, 0.6667, 0.4172], ["C", 0.8333, 0.1667, 0.4172], ["Si", 1.0, 0.5, 0.3761], ["Si", 0.1667, 0.8333, 0.3761], ["Si", 0.0, 0.0, 0.3761], ["Si", 0.1667, 0.3333, 0.3761], ["Si", 0.3333, 0.6667, 0.3761], ["Si", 0.3333, 0.1667, 0.3761], ["Si", 0.5, 0.5, 0.3761], ["Si", 0.6667, 0.8333, 0.3761], ["Si", 0.5, 1.0, 0.3761], ["Si", 0.6667, 0.3333, 0.3761], ["Si", 0.8333, 0.6667, 0.3761], ["Si", 0.8333, 0.1667, 0.3761], ["C", 0.1667, 0.6667, 0.3624], ["C", 0.3333, 0.0, 0.3624], ["C", 0.1667, 0.1667, 0.3624], ["C", 0.3333, 0.5, 0.3624], ["C", 0.5, 0.8333, 0.3624], ["C", 0.5, 0.3333, 0.3624], ["C", 0.6667, 0.6667, 0.3624], ["C", 0.8333, 0.0, 0.3624], ["C", 0.6667, 0.1667, 0.3624], ["C", 0.8333, 0.5, 0.3624], ["C", 0.0, 0.8333, 0.3624], ["C", 0.0, 0.3333, 0.3624], ["H", 0.1667, 0.6667, 0.3392], ["H", 0.3333, 0.0, 0.3392], ["H", 0.1667, 0.1667, 0.3392], ["H", 0.3333, 0.5, 0.3392], ["H", 0.5, 0.8333, 0.3392], ["H", 0.5, 0.3333, 0.3392], ["H", 0.6667, 0.6667, 0.3392], ["H", 0.8333, 0.0, 0.3392], ["H", 0.6667, 0.1667, 0.3392], ["H", 0.8333, 0.5, 0.3392], ["H", 0.0, 0.8333, 0.3392], ["H", 0.0, 0.3333, 0.3392], ["Si", 0.9991, 0.4989, 0.0008], ["Si", 0.1663, 0.8321, 0.0014], ["Si", 0.9987, 0.9971, 0.9996], ["Si", 0.1673, 0.3325, 0.0002], ["Si", 0.3301, 0.663, 0.9991], ["Si", 0.3336, 0.1637, 0.0003], ["Si", 0.5025, 0.5002, 0.9987], ["Si", 0.6675, 0.8342, 0.0001], ["Si", 0.4987, 0.9951, 0.9986], ["Si", 0.6649, 0.3323, 0.9982], ["Si", 0.8353, 0.6666, 0.9997], ["Si", 0.8357, 0.1669, 0.9996], ["C", 0.1653, 0.6649, 0.0138], ["C", 0.335, 0.9986, 0.0137], ["C", 0.1657, 0.1645, 0.0129], ["C", 0.3343, 0.4982, 0.013], ["C", 0.4995, 0.8306, 0.0132], ["C", 0.4996, 0.3324, 0.0131], ["C", 0.6682, 0.6671, 0.0125], ["C", 0.8343, 0.0002, 0.0134], ["C", 0.6666, 0.1647, 0.0118], ["C", 0.8322, 0.4988, 0.0133], ["C", 0.9995, 0.833, 0.014], ["C", 0.0009, 0.3327, 0.0136], ["Si", 0.1664, 0.6662, 0.0546], ["Si", 0.3342, 1.0, 0.0546], ["Si", 0.1663, 0.1662, 0.0544], ["Si", 0.3337, 0.4996, 0.0542], ["Si", 0.4998, 0.8328, 0.0542], ["Si", 0.5, 0.3333, 0.0541], ["Si", 0.6667, 0.6665, 0.0541], ["Si", 0.8335, 0.0001, 0.0545], ["Si", 0.6664, 0.1661, 0.0537], ["Si", 0.8329, 0.4998, 0.0543], ["Si", 0.9995, 0.8332, 0.0547], ["Si", 0.0001, 0.3331, 0.0547], ["C", 0.1667, 0.5, 0.0682], ["C", 0.3333, 0.8333, 0.0682], ["C", 0.1667, 1.0, 0.0682], ["C", 0.3333, 0.3333, 0.0682], ["C", 0.5, 0.6667, 0.0682], ["C", 0.5, 0.1667, 0.0682], ["C", 0.6667, 0.5, 0.0682], ["C", 0.8333, 0.8333, 0.0682], ["C", 0.6667, 1.0, 0.0682], ["C", 0.8333, 0.3333, 0.0682], ["C", 0.0, 0.6667, 0.0682], ["C", 0.0, 0.1667, 0.0682], ["Si", 0.1667, 0.5, 0.1093], ["Si", 0.3333, 0.8333, 0.1093], ["Si", 0.1667, 1.0, 0.1093], ["Si", 0.3333, 0.3333, 0.1093], ["Si", 0.5, 0.6667, 0.1093], ["Si", 0.5, 0.1667, 0.1093], ["Si", 0.6667, 0.5, 0.1093], ["Si", 0.8333, 0.8333, 0.1093], ["Si", 0.6667, 1.0, 0.1093], ["Si", 0.8333, 0.3333, 0.1093], ["Si", 0.0, 0.6667, 0.1093], ["Si", 0.0, 0.1667, 0.1093], ["C", 0.1667, 0.6667, 0.123], ["C", 0.3333, 0.0, 0.123], ["C", 0.1667, 0.1667, 0.123], ["C", 0.3333, 0.5, 0.123], ["C", 0.5, 0.8333, 0.123], ["C", 0.5, 0.3333, 0.123], ["C", 0.6667, 0.6667, 0.123], ["C", 0.8333, 0.0, 0.123], ["C", 0.6667, 0.1667, 0.123], ["C", 0.8333, 0.5, 0.123], ["C", 0.0, 0.8333, 0.123], ["C", 0.0, 0.3333, 0.123], ["Si", 0.1667, 0.6667, 0.1639], ["Si", 0.3333, 0.0, 0.1639], ["Si", 0.1667, 0.1667, 0.1639], ["Si", 0.3333, 0.5, 0.1639], ["Si", 0.5, 0.8333, 0.1639], ["Si", 0.5, 0.3333, 0.1639], ["Si", 0.6667, 0.6667, 0.1639], ["Si", 0.8333, 0.0, 0.1639], ["Si", 0.6667, 0.1667, 0.1639], ["Si", 0.8333, 0.5, 0.1639], ["Si", 0.0, 0.8333, 0.1639], ["Si", 0.0, 0.3333, 0.1639], ["C", 1.0, 0.5, 0.1774], ["C", 0.1667, 0.8333, 0.1774], ["C", 0.0, 0.0, 0.1774], ["C", 0.1667, 0.3333, 0.1774], ["C", 0.3333, 0.6667, 0.1774], ["C", 0.3333, 0.1667, 0.1774], ["C", 0.5, 0.5, 0.1774], ["C", 0.6667, 0.8333, 0.1774], ["C", 0.5, 1.0, 0.1774], ["C", 0.6667, 0.3333, 0.1774], ["C", 0.8333, 0.6667, 0.1774], ["C", 0.8333, 0.1667, 0.1774], ["Si", 1.0, 0.5, 0.2185], ["Si", 0.1667, 0.8333, 0.2185], ["Si", 0.0, 0.0, 0.2185], ["Si", 0.1667, 0.3333, 0.2185], ["Si", 0.3333, 0.6667, 0.2185], ["Si", 0.3333, 0.1667, 0.2185], ["Si", 0.5, 0.5, 0.2185], ["Si", 0.6667, 0.8333, 0.2185], ["Si", 0.5, 1.0, 0.2185], ["Si", 0.6667, 0.3333, 0.2185], ["Si", 0.8333, 0.6667, 0.2185], ["Si", 0.8333, 0.1667, 0.2185], ["C", 0.1667, 0.6667, 0.2322], ["C", 0.3333, 0.0, 0.2322], ["C", 0.1667, 0.1667, 0.2322], ["C", 0.3333, 0.5, 0.2322], ["C", 0.5, 0.8333, 0.2322], ["C", 0.5, 0.3333, 0.2322], ["C", 0.6667, 0.6667, 0.2322], ["C", 0.8333, 0.0, 0.2322], ["C", 0.6667, 0.1667, 0.2322], ["C", 0.8333, 0.5, 0.2322], ["C", 0.0, 0.8333, 0.2322], ["C", 0.0, 0.3333, 0.2322], ["H", 0.1667, 0.6667, 0.2554], ["H", 0.3333, 0.0, 0.2554], ["H", 0.1667, 0.1667, 0.2554], ["H", 0.3333, 0.5, 0.2554], ["H", 0.5, 0.8333, 0.2554], ["H", 0.5, 0.3333, 0.2554], ["H", 0.6667, 0.6667, 0.2554], ["H", 0.8333, 0.0, 0.2554], ["H", 0.6667, 0.1667, 0.2554], ["H", 0.8333, 0.5, 0.2554], ["H", 0.0, 0.8333, 0.2554], ["H", 0.0, 0.3333, 0.2554], ["O", 0.1743, 0.8481, 0.6313], ["O", 0.3308, 0.6694, 0.6317], ["O", 0.1439, 0.6777, 0.803], ["O", 0.2059, 0.9387, 0.9116], ["O", 0.1744, 0.6849, 0.6935], ["Zn", 0.8251, 0.4876, 0.9439], ["Zn", 0.2708, 0.3056, 0.7445], ["Zn", 0.7972, 0.7822, 0.7676], ["O", 0.4801, 0.3251, 0.6864], ["O", 0.4991, 0.9996, 0.6304], ["O", 0.038, 0.5057, 0.8591], ["O", 0.4214, 0.6499, 0.8556], ["Hf", 0.3448, 0.4905, 0.8883], ["Zn", 0.5953, 0.5509, 0.9244], ["O", 0.1355, 0.8323, 0.7412], ["Zn", 0.283, 0.3385, 0.8131], ["O", 0.9719, 0.5012, 0.7383], ["Hf", 0.1203, 0.9836, 0.7669], ["O", 0.8039, 0.6641, 0.7337], ["O", 0.8358, 0.506, 0.6863], ["O", 0.1631, 0.3291, 0.9636], ["O", 0.2892, 0.7971, 0.85], ["O", 0.8461, 0.6751, 0.6284], ["Zn", 0.1019, 0.5402, 0.7712], ["O", 0.4518, 0.4858, 0.7433], ["O", 0.6058, 0.3175, 0.741], ["O", 0.4029, 0.3678, 0.9077], ["O", 0.3273, 0.1554, 0.9646], ["O", 0.7069, 0.568, 0.8892], ["O", 0.0062, 0.3827, 0.8004], ["Zn", 0.3348, 0.3196, 0.9466], ["Zn", 0.8167, 0.3197, 0.8174], ["Zn", 0.4996, 0.1611, 0.6536], ["Hf", 0.4549, 0.6425, 0.7657], ["O", 0.3065, 0.0147, 0.7918], ["Hf", 0.8315, 0.3544, 0.6609], ["Zn", 0.6686, 0.0017, 0.6518], ["O", 0.3141, 0.1501, 0.7438], ["Hf", 0.8755, 0.5332, 0.8785], ["O", 0.4883, 0.9981, 0.7382], ["O", 0.8825, 0.8749, 0.9119], ["Zn", 0.9834, 0.1573, 0.658], ["O", 0.9923, 0.4861, 0.9648], ["Hf", 0.8277, 0.9986, 0.9354], ["Zn", 0.3303, 0.8712, 0.8099], ["O", 0.3254, 0.0102, 0.6797], ["Zn", 0.7499, 0.1694, 0.8949], ["O", 0.6402, 0.1774, 0.7923], ["Hf", 0.2135, 0.5851, 0.8336], ["O", 0.4875, 0.9777, 0.9627], ["O", 0.63, 0.6553, 0.7953], ["Zn", 0.8168, 0.8437, 0.7085], ["Zn", 0.0034, 0.2245, 0.7794], ["O", 0.1684, 0.3307, 0.6303], ["Zn", 0.5632, 0.7386, 0.8245], ["O", 0.1563, 0.1591, 0.678], ["Zn", 0.185, 0.8425, 0.8765], ["Zn", 0.7886, 0.33, 0.7377], ["O", 0.8189, 0.1992, 0.8533], ["Zn", 0.4854, 0.7929, 0.9445], ["O", 0.2844, 0.6391, 0.7458], ["O", 0.4663, 0.335, 0.8048], ["O", 0.332, 0.174, 0.631], ["O", 0.6718, 0.3305, 0.6305], ["Hf", 0.5071, 0.6798, 0.6616], ["O", 0.4864, 0.5027, 0.6319], ["O", 0.6506, 0.8239, 0.6307], ["Zn", 0.3166, 0.8273, 0.6623], ["Hf", 0.3345, 0.3312, 0.6612], ["O", 0.9849, 0.983, 0.9632], ["Hf", 0.4742, 0.2006, 0.7766], ["O", 0.664, 0.1744, 0.6793], ["O", 0.5029, 0.8464, 0.6805], ["O", 0.0029, 0.3485, 0.6792], ["O", 0.1021, 0.3167, 0.7373], ["Zn", 0.0205, 0.312, 0.8684], ["Zn", 0.8059, 0.0349, 0.8342], ["O", 0.3244, 0.5028, 0.6785], ["O", 0.4964, 0.668, 0.9121], ["Zn", 0.9815, 0.6993, 0.8183], ["O", 0.8346, 0.1717, 0.6311], ["Zn", 0.1468, 0.4889, 0.7121], ["O", 0.8424, 0.3676, 0.9079], ["O", 0.7849, 0.1478, 0.7388], ["O", 0.1701, 0.462, 0.9072], ["O", 0.9721, 0.6473, 0.9144], ["O", 0.5035, 0.4991, 0.9629], ["Zn", 0.6094, 0.4899, 0.7196], ["Hf", 0.0238, 0.3569, 0.9372], ["Zn", 0.4403, 0.1523, 0.7121], ["O", 0.009, 0.0061, 0.6306], ["O", 0.4939, 0.8413, 0.7971], ["O", 0.9495, 0.181, 0.9095], ["O", 0.1605, 0.1848, 0.7861], ["Hf", 0.9873, 0.674, 0.7157], ["O", 0.9907, 0.4891, 0.6301], ["Hf", 0.0182, 0.8282, 0.9361], ["O", 0.3203, 0.6575, 0.9644], ["Zn", 0.6375, 0.018, 0.7071], ["Zn", 0.308, 0.8205, 0.7285], ["O", 0.6487, 0.6635, 0.687], ["Zn", 0.1584, 0.496, 0.6516], ["Zn", 0.7856, 0.6349, 0.6651], ["O", 0.9837, 0.7475, 0.8598], ["O", 0.8489, 0.672, 0.9636], ["O", 0.6525, 0.9755, 0.9096], ["Zn", 0.8235, 0.7755, 0.8748], ["O", 0.3197, 0.5345, 0.8002], ["O", 0.7205, 0.8534, 0.8531], ["Zn", 0.9531, 0.1399, 0.7195], ["O", 0.8217, 0.0144, 0.6874], ["O", 0.9666, 0.8307, 0.7924], ["Hf", 0.648, 0.0052, 0.7703], ["O", 0.6753, 0.8502, 0.9639], ["Zn", 0.6473, 0.5041, 0.8132], ["Hf", 0.1321, 0.9692, 0.6607], ["O", 0.9772, 0.8175, 0.685], ["O", 0.6364, 0.8255, 0.7494], ["O", 0.8243, 0.0485, 0.7939], ["O", 0.1626, 0.8399, 0.966], ["O", 0.6657, 0.3382, 0.9632], ["O", 0.2129, 0.3789, 0.8513], ["O", 0.9624, 0.9781, 0.7404], ["Zn", 0.3419, 0.0018, 0.944], ["O", 0.7991, 0.4905, 0.831], ["Zn", 0.5664, 0.8166, 0.8822], ["O", 0.8578, 0.1708, 0.9633]]}, "definitions": "The barrier for holes is the channel's valence edge less the insulator's, and that for electrons is the insulator's conduction edge less the channel's. By our own rule, the glass's valence edge passes over one filled level for every 20 anions, which in oxides usually puts it 0.2 to 0.7 eV under the highest, and with nitrogen can put it further. Its conduction edge passes over up to as many empty levels that are spread over fewer than ten atoms.", "run_times": ["r²SCAN and HSE06 on the channel's crystal (8 atoms): 8 s on 16 vCPUs (Intel Xeon).", "melt, quench and vibrations of the glass with PET-MAD, 6 runs (122 atoms): 1,444 to 3,245 s each on 4 vCPUs (AMD EPYC, Intel Xeon).", "r²SCAN relaxation of the glass in the DFT code, 6 runs (122 atoms): 225 to 778 s each on 16 vCPUs (Intel Xeon).", "levels of the glass in the DFT code, once with HSE06 and twice with dielectric-dependent PBE0, 6 runs (122 atoms): 836 to 1,852 s each on 16 vCPUs (Intel Xeon).", "melt and quench of the insulator on the channel with PET-MAD, 10 runs (295 atoms): 1,008 to 1,310 s each on 16 vCPUs (AMD EPYC, Intel Xeon).", "r²SCAN relaxation of the stack in the DFT code, 10 runs (391 atoms): 294 to 875 s each on 16 vCPUs (Intel Xeon)."]}